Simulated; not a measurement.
{"formula": "TlPO3", "space_group": "P2_1/c", "property": "dielectric response", "method": {"name": "r²SCAN perturbation theory, at 0 K", "program": "dft", "known_error": "In our tests against measurements, in r²SCAN, electronic permittivities of main-group and closed-shell compounds were typically 4% too high (65 crystals), and static ones under 20 were 4% off (85, mostly measured at room temperature)."}, "notes": ["The indices and the reflectance, at normal incidence, hold well below the gap and above the vibrations, and the polarisability is by Clausius and Mossotti's relation. A single permittivity is a mean over directions, and the single index and the reflectance follow from the mean electronic permittivity. The principal indices are listed lowest first, and the birefringence is their spread.", "Tensors have x along a and y in the plane of a and b, and a Born tensor is that of the atom at its site's listed position, with a row for each direction of the field. An element's sites are numbered in the structure's order.", "The listed frequencies are harmonic, at Γ and transverse, with each degenerate set given once. Stability away from Γ wasn't calculated.", "The values leave out spin–orbit coupling.", "The remaining notes are on the crystal's structure and ground state.", "The gap in r²SCAN is typically 20 to 30% too narrow, by our tests.", "With spin–orbit coupling a gap in r²SCAN is usually too narrow, so it needn't be nearer the real one than the gap without."], "structure": {"cell": {"a": 6.299, "b": 4.273, "c": 13.092, "beta": 111.49}, "sites": [["Tl", "4e", 0.1861, 0.1615, 0.4103], ["P", "4e", 0.3585, 0.5068, 0.6819], ["O", "4e", 0.1457, 0.139, 0.1852], ["O", "4e", 0.3612, 0.6555, 0.5796], ["O", "4e", 0.4362, 0.7446, 0.282]], "relaxed_in": "r²SCAN", "starting_structure": "a calculated one from the Open Quantum Materials Database"}, "values": {"static_permittivity": 14.2, "electronic_permittivity": 3.21, "ionic_permittivity": 11.0, "refractive_index": 1.79, "principal_refractive_indices": [1.761, 1.797, 1.813], "birefringence": 0.053, "reflectance_below_the_gap": 0.08, "electronic_polarisability_Å3_per_formula_unit": 8.29, "static_permittivity_tensor": [[12.2, 0, 2.8], [0, 16.6, 0], [2.8, 0, 13.9]], "electronic_permittivity_tensor": [[3.28, 0, -0.02], [0, 3.1, 0], [-0.02, 0, 3.24]], "born_charges_e": [{"site": "Tl", "mean": 1.77, "tensor": [[1.74, 0, 0.05], [0.04, 1.71, 0.1], [0.05, 0.02, 1.88]]}, {"site": "P", "mean": 3.59, "tensor": [[3.61, 0.44, 0.02], [-0.42, 3.59, 0.14], [0.04, -0.33, 3.57]]}, {"site": "O1", "mean": -1.75, "tensor": [[-2.22, 0.39, 0.06], [0.14, -1.47, -0.13], [-0.08, -0.12, -1.56]]}, {"site": "O2", "mean": -1.72, "tensor": [[-1.58, -0.31, 0.2], [-0.25, -1.48, 0.17], [0.34, 0.37, -2.09]]}, {"site": "O3", "mean": -1.9, "tensor": [[-1.55, 0.63, -0.33], [0.81, -2.35, 1.01], [-0.35, 0.83, -1.8]]}], "infrared_active_frequencies_cm-1": [28, 36, 54, 63, 65, 74, 85, 144, 164, 215, 262, 314, 321, 411, 419, 463, 526, 527, 558, 629, 781, 865, 988, 1048, 1126, 1235, 1242], "permittivity_that_each_adds": [0.22, 0.94, 2.86, 3.66, 0.0, 0.01, 1.96, 0.1, 0.15, 0.0, 0.01, 0.0, 0.04, 0.0, 0.1, 0.4, 0.0, 0.11, 0.01, 0.0, 0.05, 0.14, 0.08, 0.08, 0.0, 0.11, 0.02], "other_optical_frequencies_cm-1": [22, 28, 31, 42, 48, 51, 63, 73, 75, 99, 139, 161, 211, 257, 308, 326, 411, 428, 461, 525, 541, 559, 628, 786, 865, 1001, 1074, 1126, 1220, 1245], "highest_polar_longitudinal_frequency_cm-1": 1296}, "ground_state": {"method": "r²SCAN", "program": "dft", "energy_above_hull_meV_per_atom": 0, "magnetic_order": "none"}, "notes_on_the_results": {"notes": ["Of the 11.0 that the ions add to the mean permittivity, 3.66 comes from the vibration at 63 cm⁻¹ (kinetic energy 46% O, 28% Tl and 26% P), 2.86 from that at 54 cm⁻¹ (38% O, 37% Tl and 25% P) and 1.96 from that at 85 cm⁻¹ (47% O, 28% Tl and 25% P). The lowest vibration that adds 0.1 or more is at 28 cm⁻¹ (99% Tl), and adds 0.22. The polar vibrations' mean frequency, weighted by what each adds and taken over inverse squares, is 59 cm⁻¹.", "The lowest optical vibration's kinetic energy is 63% Tl, 23% O and 14% P, and the highest one's 52% O and 48% P.", "The structure's symmetry forbids piezoelectricity."]}, "run_times": {"this_property": ["r²SCAN DFPT Γ-point phonons, permittivity and Born charges with their ground state (20 atoms, 36 k-points, further k-points of its own for the field's response): 42 s on 16 vCPUs (AMD EPYC)."]}}